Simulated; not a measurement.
{"material": "amorphous Ge₂₇Se₅₇S₁₆", "family": "infrared chalcogenide glasses", "design": {"base": "Se", "second": "S", "second_percent": 16, "third": "Ge", "third_percent": 27, "fourth": null, "fourth_percent": 0}, "nominal_atomic_percent": {"Ge": 27.0, "S": 16.0, "Se": 57.0}, "method": "One cell of this glass, which learned potentials quenched from the melt and DFT then relaxed. One cell's values scatter about the glass's. The melts were cooled under a load, which was chosen to bring six trial glasses near their measured densities. So fast a quench leaves more disorder than a real glass has, and the composition may really crystallise or unmix. VASP then calculated the cells in r²SCAN+rVV10 at one k-point, without spin. A cell counts as relaxed if no force is over 0.15 eV/Å. A learned potential proposes how the ions follow a strain or a field, and directions in which it slides are pinned. That can leave one cell's modulus a fifth too high. The moduli are Voigt's averages, an upper bound. Neighbours are counted within 0.4 Å of the sum of their covalent radii but not across four-membered rings, and their means are over the atoms. The mean bond length averages each kind of bond's median. The formation energy is from the elements' crystals and molecules, whose runs had their own cutoff and k-meshes, with no correction. The electrons' responses are plain r²SCAN's. The spectrum is of independent electrons on a finer mesh, with the empty bands raised by HSE06's shift. Tauc's line is fitted where α is 100,000 to 400,000 per cm. The index is at 1550 nm, from that spectrum alone. The index leaves out the defects' absorption, below the Tauc gap or under 0.25 eV in r²SCAN. A nearly gapless cell's index can be a fifth from the others'.", "check_against_measurements": {"summary": "Against measurements on chalcogenide films and glasses, this method's mean error, and its root-mean-square error in a change, were: density 3% low and 4% (32 cases, and 1 with no value); Young's modulus 14% low and 20% (32 cases); index 7% high and 11% (18 cases); dielectric constant κ 4% high and 24% (8 cases, and 2 with no value); Tauc gap 22% low and 29% (27 cases). Over amorphous materials of all sorts, they were 1% high and 2% for 50 bond lengths, and 1% high and 13% for 53 coordination numbers. Between like materials the Tauc gap did no better than predicting no change. There were too few cases to judge dielectric constant κ. No formation energy or thermal conductivity was compared.", "properties": {"density": {"bar": "met", "least_change_taken_as_resolved": "10%"}, "Young's modulus": {"bar": "missed, with an error in a change of 20%, against a bar of 13% and 44% for predicting no change", "least_change_taken_as_resolved": "22%"}, "refractive index": {"bar": "missed, with an error in a change of 11%, against a bar of 3.5% and 22% for predicting no change", "least_change_taken_as_resolved": "13%"}, "mean bond length": {"bar": "missed, with an error in a change of 2.7% among films, against a bar of 2% and 22% for predicting no change", "least_change_taken_as_resolved": "4%"}, "mean coordination number": {"bar": "missed, with an error in a change of 13% (15% among films), against a bar of 10% and 69% for predicting no change", "least_change_taken_as_resolved": "17%"}}, "failed": {"Tauc gap, between like materials": "an error in a change of 29%, against a bar of 9% and 24% for predicting no change"}}, "atoms_in_the_cell": {"Ge": 27, "S": 16, "Se": 57}, "density_g_per_cm3": 3.757, "youngs_modulus_gpa": 12.728, "mean_coordination": 2.54, "mean_bond_length_angstrom": 2.339, "formation_energy_ev_per_atom": -0.18, "bulk_modulus_gpa": 7.436, "shear_modulus_gpa": 5.239, "failures": [], "structure_from_the_learned_potential": {"cubic_cell_side_angstrom": 14.598, "positions_angstrom": {"Ge": [[8.933, 10.431, 10.099], [10.214, 1.613, 6.554], [6.603, 11.952, 12.607], [7.387, 2.432, 12.331], [5.736, 5.8, 2.723], [8.594, 1.797, 1.156], [8.367, 0.3, 4.675], [8.826, 7.511, 1.713], [5.19, 13.676, 4.092], [14.217, 0.582, 0.145], [14.161, 11.898, 1.834], [13.349, 1.118, 8.183], [1.435, 10.994, 11.424], [13.695, 9.445, 12.58], [2.405, 14.165, 1.89], [8.682, 13.732, 11.781], [3.956, 13.74, 6.808], [1.331, 13.47, 9.052], [11.602, 1.847, 0.458], [5.584, 8.762, 0.81], [11.598, 9.458, 0.896], [8.39, 7.761, 8.069], [3.111, 6.343, 0.072], [13.01, 3.551, 6.025], [1.486, 4.419, 4.188], [7.117, 5.022, 10.107], [3.672, 10.828, 8.663]], "S": [[1.038, 6.793, 11.698], [3.934, 8.304, 13.98], [14.583, 2.715, 9.156], [13.714, 13.651, 8.843], [2.314, 6.381, 3.484], [8.471, 12.539, 13.674], [0.973, 10.274, 13.482], [5.416, 4.501, 4.529], [8.158, 6.762, 6.103], [5.552, 10.986, 1.171], [10.572, 0.127, 4.903], [6.516, 13.721, 11.241], [1.649, 11.533, 8.0], [1.805, 12.008, 1.959], [5.01, 0.709, 5.614], [13.693, 1.43, 6.002]], "Se": [[5.223, 8.077, 3.044], [2.405, 0.589, 7.862], [10.137, 0.028, 0.953], [4.766, 14.314, 1.875], [6.616, 1.716, 14.437], [2.428, 2.83, 2.712], [12.984, 12.583, 3.763], [9.455, 1.347, 11.821], [0.639, 8.095, 8.07], [14.415, 7.966, 5.891], [7.965, 4.722, 12.299], [7.409, 12.817, 4.128], [13.726, 4.675, 4.098], [13.554, 4.433, 8.218], [0.889, 9.783, 4.864], [6.909, 10.013, 11.323], [10.451, 8.648, 10.771], [9.97, 12.567, 10.163], [6.64, 7.261, 9.6], [14.437, 11.785, 5.453], [1.842, 13.347, 11.35], [7.549, 4.667, 6.716], [11.603, 10.326, 13.288], [14.016, 10.275, 10.386], [8.333, 10.105, 7.813], [13.804, 9.523, 1.729], [9.032, 9.191, 3.392], [3.555, 12.237, 5.005], [7.613, 8.098, 14.38], [2.882, 7.369, 8.139], [4.952, 4.092, 10.067], [11.056, 7.145, 0.963], [7.899, 1.239, 6.81], [5.597, 1.944, 10.791], [1.238, 6.553, 1.556], [7.625, 2.093, 3.301], [1.543, 0.838, 3.687], [5.24, 12.574, 8.435], [2.363, 4.138, 6.377], [4.631, 11.704, 13.899], [13.628, 7.055, 12.689], [11.08, 1.296, 8.717], [4.161, 9.074, 7.148], [13.378, 1.755, 2.018], [10.592, 7.331, 8.839], [13.261, 13.003, 14.553], [1.945, 0.619, 14.41], [10.687, 3.777, 5.689], [8.108, 5.465, 2.631], [4.772, 4.81, 0.78], [2.144, 5.244, 12.752], [8.771, 4.179, 8.649], [3.469, 9.92, 10.828], [4.114, 5.642, 5.969], [9.886, 10.78, 1.91], [12.911, 1.641, 13.067], [10.053, 3.613, 0.589]]}}, "structure_relaxed_by_dft": {"cubic_cell_side_angstrom": 14.554, "positions_angstrom": {"Ge": [[8.91, 10.525, 10.134], [10.324, 1.651, 6.616], [6.378, 12.08, 12.423], [7.314, 2.647, 12.311], [5.684, 5.897, 2.795], [8.663, 1.826, 1.11], [8.482, 0.287, 4.707], [8.735, 7.601, 1.737], [5.264, 13.547, 4.111], [14.323, 0.661, 14.498], [14.225, 12.004, 1.649], [13.474, 1.064, 8.339], [1.404, 10.481, 11.422], [13.424, 9.311, 12.618], [2.52, 14.167, 1.769], [8.501, 13.875, 11.709], [3.994, 13.282, 6.849], [1.34, 13.103, 9.179], [11.669, 1.899, 0.293], [5.522, 8.828, 0.735], [11.476, 9.602, 0.985], [8.606, 7.902, 8.01], [2.95, 6.457, 0.349], [13.247, 3.468, 6.127], [1.737, 4.274, 4.258], [7.172, 5.176, 10.011], [3.303, 10.231, 8.508]], "S": [[0.644, 6.487, 11.914], [3.858, 8.252, 13.91], [0.198, 2.643, 9.289], [13.708, 13.585, 9.181], [2.637, 6.309, 3.904], [8.149, 12.733, 13.626], [0.856, 9.886, 13.505], [5.665, 4.54, 4.63], [8.716, 6.814, 6.063], [5.458, 11.068, 0.997], [10.687, 0.1, 5.016], [6.37, 13.819, 10.986], [1.338, 11.202, 8.014], [1.922, 12.01, 1.78], [5.092, 0.415, 5.841], [13.858, 1.315, 6.139]], "Se": [[5.225, 8.211, 3.014], [2.467, 0.186, 7.93], [10.21, 0.059, 0.797], [4.892, 14.312, 1.912], [6.618, 1.922, 14.443], [2.641, 2.837, 2.599], [13.111, 13.06, 3.42], [9.337, 1.513, 11.733], [14.164, 8.043, 7.327], [13.862, 8.359, 5.033], [7.894, 4.932, 12.273], [7.523, 12.753, 4.143], [13.94, 4.539, 4.154], [13.816, 4.392, 8.303], [0.771, 10.188, 4.708], [6.797, 10.106, 11.202], [10.323, 8.699, 10.935], [9.957, 12.659, 10.275], [6.692, 7.387, 9.327], [14.331, 12.19, 5.281], [2.038, 12.792, 11.414], [7.835, 4.854, 6.7], [11.456, 10.46, 13.337], [13.864, 10.013, 10.395], [8.578, 10.257, 7.792], [13.702, 9.655, 1.795], [8.903, 9.248, 3.452], [3.653, 11.986, 4.867], [7.593, 8.211, 14.318], [1.714, 7.043, 7.643], [4.999, 4.281, 9.926], [10.991, 7.277, 1.044], [7.981, 1.315, 6.806], [5.563, 2.129, 10.746], [1.465, 7.004, 2.171], [7.755, 2.065, 3.294], [1.618, 0.868, 3.557], [5.052, 11.845, 8.436], [2.598, 3.496, 6.333], [4.412, 11.758, 13.737], [13.186, 6.926, 12.77], [11.188, 1.339, 8.793], [3.375, 8.519, 6.853], [13.48, 1.865, 1.81], [10.69, 7.422, 8.997], [13.376, 13.035, 14.256], [2.122, 0.707, 14.234], [10.928, 3.795, 5.788], [8.057, 5.501, 2.571], [4.63, 4.879, 0.911], [1.71, 5.157, 13.284], [8.903, 4.231, 8.702], [3.236, 9.194, 10.634], [4.297, 5.12, 6.236], [9.753, 10.882, 2.016], [12.959, 1.689, 12.826], [10.108, 3.65, 0.538]]}}, "run_times": ["melt and quench on a learned NEP in LAMMPS, and an anneal on PET-MAD-S 1.6, 6 runs (100 atoms): 927 to 976 s each on 4 vCPUs (AMD EPYC).", "r²SCAN+rVV10 relaxation in VASP, 6 runs (100 atoms): 501 to 2,202 s each on 16 vCPUs (AMD EPYC, Intel Xeon).", "r²SCAN response to a field in VASP, 4 runs (100 atoms): 1,347 to 2,800 s each on 16 vCPUs (AMD EPYC).", "r²SCAN+rVV10 force constants in VASP, 4 runs (100 atoms): 714 to 1,052 s each on 16 vCPUs (AMD EPYC).", "r²SCAN+rVV10 elastic constants in VASP, 6 runs (100 atoms): 889 to 2,300 s each on 16 vCPUs (AMD EPYC, Intel Xeon).", "HSE06 levels in VASP, 4 runs (100 atoms): 203 to 416 s each on 16 vCPUs (AMD EPYC).", "r²SCAN optical spectrum in VASP, 4 runs (100 atoms): 730 to 1,051 s each on 16 vCPUs (AMD EPYC)."]}